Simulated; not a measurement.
{"formula": "Mo9Se11", "space_group": "Cmcm", "property": "magnetic ground state among collinear orders", "method": {"name": "r²SCAN", "program": "dft", "known_error": "On metals with no moment on V to Ni or in an f shell in our tests, it told rightly whether a magnet has a net moment or is an antiferromagnet in 4 of 7, gave moments to 7 of 18 that have no magnetic order, and made weak magnets' moments several times too large. Its competing phases and elements may have used one too. Put on one zero, their energies agreed within 0.13 meV per atom in nine of ten, but about one magnetic run in fifty ended in another state."}, "notes": ["The moments are spins alone, and a site's is that within a sphere whose radius is about 0.4 of its atom's shortest bond.", "A label such as Mo1 counts that element's sites, in the structure's order.", "A real form can lie above another if it is made at high pressure or temperature. DFT can also misrank two forms, as r²SCAN puts rutile above anatase, and hcp Co above bcc."], "caution": "Some of these results are doubtful; see the notes after them.", "values": {"magnetic_order": "antiferromagnetic", "kind_of_order_is_decided_in_this_method": false, "net_moment_μB_per_formula_unit": 0.0, "site_moments_μB": {"Mo1": [0.06, -0.06], "Mo4": [0.17, -0.17], "Se3": [0.03, -0.03]}, "list_of_orders": [{"order": "parallel spins", "energy_meV_per_magnetic_atom": 0}, {"order": "spins opposed in none of the Mo4–Mo4 pairs at 3.45 Å and all at 6.19 Å", "energy_meV_per_magnetic_atom": 0.6}, {"order": "the ground state's order (spins opposed in all of the Mo4–Mo4 pairs at 3.45 Å and all at 6.19 Å)", "energy_meV_per_magnetic_atom": 0.7}, {"order": "no moments", "energy_meV_per_magnetic_atom": 5.4}]}, "structure": {"cell": {"a": 12.064, "b": 13.185, "c": 11.221}, "sites": [["Mo", "4c", 0, 0.1462, 0.25], ["Mo", "8f", 0, 0.3202, 0.13], ["Mo", "8g", 0.1881, 0.3788, 0.25], ["Mo", "16h", 0.1898, 0.2071, 0.1302], ["Se", "4c", 0, 0.4879, 0.25], ["Se", "8f", 0, 0.1495, 0.019], ["Se", "8g", 0.1442, 0.763, 0.25], ["Se", "8g", 0.1779, 0.0395, 0.25], ["Se", "16h", 0.1735, 0.3803, 0.0195]], "relaxed_in": "r²SCAN", "starting_structure": "a calculated one from the Materials Project"}, "ground_state": {"method": "r²SCAN", "program": "dft", "energy_above_hull_meV_per_atom": 60}, "notes_on_the_results": {"notes": ["By their coarse meshes of k-points, the list's energies can be several meV off.", "Another structure of this formula, a measured one (COD 4327371) in space group P6_3/m, lies 8 meV per atom below the crystal.", "The magnetic order is undecided, since the lowest states are too close to rank with confidence. One of them has a net moment of 1.4 μB per formula unit, and the values are for another. Spins are parallel out to 2.69 Å, and opposed in all of the Mo4–Mo4 pairs at 3.45 Å and in none at 4.58 Å. The spins form alternating (010) layers, 1.1 to 5.5 Å apart. DFT often gives a metal weak moments that the real one lacks, so this one's may not be real.", "This is the lowest state found from 39 collinear starts. The list's distances and energies, per magnetic atom, are from rougher runs with fewer k-points, on the structure relaxed from parallel spins. With the full k-points, and relaxed only where that promised a gain, this state lies 0.4 meV per magnetic atom below parallel spins. Relaxing this order promised next to no gain, so its structure is the one to which the parallel start relaxed. The atoms that count as magnetic here are 4/9 of the Mo."]}}